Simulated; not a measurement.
{"formula": "BaInAl", "space_group": "C2/m", "property": "relaxed structure and formation energy", "method": {"name": "r²SCAN", "program": "dft", "known_error": "On alloys and other crystals with few anions or none in our tests, it missed measured formation enthalpies by 0.05 eV per atom and volumes by 1.5% on average. Its competing phases and elements may have used any of our builds. Put on one zero, their energies agreed within 0.13 meV per atom in nine of ten, but about one magnetic run in fifty ended in another state."}, "notes": ["A learned potential took the relaxation's first steps, and DFT finished it. No distortion of lower symmetry was looked for, except any that an order of spins or orbitals brings, so the crystal may be unstable against one.", "The hull is built from a list of measured and predicted phases of these elements, in the same method. Most of those were relaxed by a learned potential and then loosely by DFT, which in a few left the potential's cell as it was.", "The states at the Fermi level are averaged over about 0.1 eV.", "The formation energy is relative to bcc Ba, tetragonal In and fcc Al.", "Our list of phases has no other structure of this formula, so none was compared."], "values": {"formation_energy_eV_per_atom": -0.466, "energy_above_hull_meV_per_atom": 10, "cohesive_energy_eV_per_atom": 3.14, "band_gap_eV": 0.0, "states_at_fermi_level_per_eV_per_atom": 0.13, "unenhanced_sommerfeld_coefficient_mJ_per_K2_per_mol_of_atoms": 0.32, "density_g_per_cm3": 5.16, "volume_Å3_per_atom": 29.94, "magnetic_order": "none", "dimensions_of_bonding": 3, "is_polar": false, "nearest_neighbours_Å": {"Al–Al": 2.75, "In–Al": 2.96, "Ba–In": 3.46}, "neighbours": {"Ba": "6 In at 3.46 to 3.90 Å, 6 Al at 3.46 to 3.82 Å and 2 Ba at 4.10 Å", "In": "3 Al (2 at 2.96 and 1 at 3.01 Å), 1 In at 3.09 Å and 6 Ba at 3.46 to 3.90 Å", "Al": "1 Al at 2.75 Å, 3 In (2 at 2.96 and 1 at 3.01 Å) and 6 Ba at 3.46 to 3.82 Å"}, "lowest_mixture_of_other_formulas": [{"formula": "BaIn2", "space_group": "Imma", "share_of_atoms": 0.5, "formation_energy_eV_per_atom": -0.655, "structure_is_from": "the Materials Project"}, {"formula": "Ba21Al40", "space_group": "P31m", "share_of_atoms": 0.462, "formation_energy_eV_per_atom": -0.298, "structure_is_from": "the Materials Project"}, {"formula": "BaAl4", "space_group": "I4/mmm", "share_of_atoms": 0.038, "formation_energy_eV_per_atom": -0.28, "structure_is_from": "the Materials Project"}], "energy_above_that_mixture_meV_per_atom": 10}, "structure": {"cell": {"a": 11.757, "b": 5.106, "c": 8.259, "beta": 133.55}, "sites": [["Ba", "4i", 0.2484, 0, 0.1923], ["In", "4i", 0.4224, 0, 0.7551], ["Al", "4i", 0.0697, 0, 0.4183]], "relaxed_in": "r²SCAN", "before_relaxation": {"source": "a calculated one from the Alexandria database", "space_group": "C2/m", "cell": {"a": 11.812, "b": 5.131, "c": 8.331, "beta": 133.83}, "sites": [["Ba", "4i", 0.2486, 0, 0.1931], ["In", "4i", 0.4229, 0, 0.7545], ["Al", "4i", 0.0672, 0, 0.4157]]}}, "notes_on_the_results": {"notes": ["The relaxed crystal is itself among the listed phases, one from Alexandria.", "No moments survive from a start with parallel spins.", "Its electrons could fill whole bands, but these overlap the next by at least 0.84 eV."]}, "run_times": {"relaxation_and_ground_state": ["The learned potential PET-MAD, first guess at the structure, which DFT may not use (6 atoms): 20 s on 4 vCPUs (AMD EPYC).", "r²SCAN single point, 4 runs (6 atoms): from 6 s (48 k-points, spin-polarised) to 15 s (180 k-points, spin-polarised, light settings) on 4 vCPUs (AMD EPYC), summing to 45 s.", "r²SCAN relaxation (6 atoms, 256 k-points, 6 steps): 10 s on 16 vCPUs (AMD EPYC).", "r²SCAN single point with band energies (6 atoms, 256 k-points, bands at 362 k-points): 8 s on 16 vCPUs (AMD EPYC).", "Together these used 9.1 vCPU-minutes."]}}